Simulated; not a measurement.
{"step": "CHCCHCHC* → CHCCH* + CHC*", "face": "Cu(111)", "about": "Part of a network of reactions for the thermal atomic layer deposition of Cu on itself. The slab was cut from the crystal at rev-vdW-DF2's lattice (a = 3.608 Å), and is 6.2 Å thick, with its lowest 50% of atoms held. In rev-vdW-DF2's tests of this slab with Cl, CO and an adatom, a finer k-mesh than the energies' moved an energy of adsorption by up to 0.02 eV (1.4%), a wider cell (where the site was the same) by 0.03 eV (2.2%), and more held layers by 0.04 eV (3.0%), where the percentages are of those energies' mean size.", "method": "Plane-wave PAW DFT in our DFT code. rev-vdW-DF2 made the structures and vibrations, from starts that learned potentials proposed, and r²SCAN+rVV10, optB88-vdW and RPBE are single points on those structures. optB88-vdW is close kin to rev-vdW-DF2, so their agreement shows little, and RPBE has no dispersion, so it binds large fragments too weakly. A star marks what is adsorbed. Each fragment is alone in its cell on a clean face, where a film that grows is crowded and rough. Energies are electronic, with no zero-point energy unless they say so. The slab is Cu64, with its lowest 32 atoms held, in a cell of 0.90 nm² by 22.5 Å, with a dipole correction. Its k-mesh is 2×2 shifted for structures and 4×4 shifted for energies, which are extrapolated from a Gaussian smearing of 0.2 eV. Each energy had a search for lower electronic states. rev-vdW-DF2's also tested for a magnet, and the other methods have spin only where it found one. Wavenumbers are with the slab held still, so by the reduced mass the stretch of a bond to one of its atoms is too low, by up to about half where that atom is much the lighter. Reactants and products are each at their lowest found, and apart, from runs that aren't among those timed here. Atoms count as bonded within 1.22 times the sum of their covalent radii plus 0.1 Å, and hollows of different stacking aren't told apart.", "search": "The learned potential PET-MAD began 18 scans and 40 guesses with the bonds half made, and refined the lowest, which it also tried at 24 other places. Another learned potential climbed from 32 copies of the lowest tops. DFT tried 4 of the lowest paths, and a lower one may exist. Moves between sites and conformers are taken to be faster than the step. One calculator jumped between all these structures, which is the likely cause of any warning on its trajectory's energy.", "known_errors": ["Against 15 barriers of small molecules on Ru, Rh, Ir and NiAl, derived from measurements (three are those of functionals that match molecular beams, one of them RPBE), the mean absolute error was 0.41 eV (46% of the mean size) in rev-vdW-DF2, 0.50 (55%) in r²SCAN+rVV10, 0.35 (39%) in optB88-vdW and 0.16 (18%) in RPBE. On average rev-vdW-DF2 put the 7 from the gas 0.56 eV (77%) too low, the 5 splittings on the surface 0.29 eV (31%) too low and the 3 recombinations 0.28 eV (22%) too high. In rev-vdW-DF2, 29 differences between them of over 0.2 eV (0.87 on average) were 58% off, and 86% had the right sign. So rev-vdW-DF2 missed our pass mark (0.2 eV and 25%, with differences under 50% off and 85% right in sign). RPBE met it. Trends between faces are barely tested. No measured case had a halogen, a precursor or a large ligand, or was on Mo or a silicide.", "A random 162 steps were searched again on PET-MAD alone, about three times as hard and from another seed. In rev-vdW-DF2 its top was over 0.1 eV lower (about 14% of a typical barrier) in 24, and that much higher in 11. Only 10 of the lower ones were converged saddles that lead to the products, and those were at most 0.5 eV lower.", "As a test of the program alone, VASP made r²SCAN+rVV10 single points on the same structures for 1099 steps of smaller fragments without spin. Its barriers differed from our DFT code's by a mean 0.004 eV (0.6% of their mean size), and by at most 0.03."], "outcome": "The top is a saddle that was converged on DFT's forces, with a negative curvature along its mode. DFT relaxations from its two sides gave the structures before and after it. Those could stop at 0.05 eV/Å, so either may be a shelf and no true minimum.", "top_above_the_reactants_eV": {"rev-vdW-DF2": 1.71, "r²SCAN+rVV10": 1.64, "optB88-vdW": 1.69, "RPBE": 1.86, "range": "0.22 eV, 13% of their mean size (0.07 eV without RPBE)"}, "reaction_energy_eV": {"rev-vdW-DF2": 1.08, "r²SCAN+rVV10": 0.82, "optB88-vdW": 1.08, "RPBE": 1.22, "range": "0.40 eV, 38% of their mean size (0.26 eV without RPBE)", "signs": "agree"}, "rates": {"about": "By transition-state theory, at kT/h over the highest in free energy of the top and the two sides, with no tunnelling, diffusion or count of equivalent paths. Where two fragments meet, a constant is per site, and is to be multiplied by both coverages. The adsorbate's atoms vibrate harmonically on a rigid slab, with imaginary modes and those under 50 cm⁻¹ raised to that, which understates the entropy of what is loosely bound.", "°C": [200, 300, 400], "forward": {"rev-vdW-DF2_zero_point_change_to_the_top_eV": -0.12, "rev-vdW-DF2_prefactor_over_the_top_at_300_°C_per_s": "4.5e+13", "log10_rate_constant_per_s": {"rev-vdW-DF2": [-3.5, -0.4, 1.8], "r²SCAN+rVV10": [-2.7, 0.3, 2.4], "optB88-vdW": [-3.2, -0.2, 2.0], "RPBE": [-5.1, -1.7, 0.7], "range": [2.4, 2.0, 1.7], "range_without_RPBE": [0.8, 0.7, 0.6]}}, "backward": {"rev-vdW-DF2_zero_point_change_to_the_top_eV": -0.01, "rev-vdW-DF2_prefactor_over_the_top_at_300_°C_per_s": "8.5e+12", "log10_rate_constant_per_s": {"rev-vdW-DF2": [6.3, 7.4, 8.3], "r²SCAN+rVV10": [4.3, 5.8, 6.9], "optB88-vdW": [6.6, 7.7, 8.5], "RPBE": [6.1, 7.3, 8.2], "range": [2.3, 1.9, 1.6], "range_without_RPBE": [2.3, 1.9, 1.6]}}}, "in_rev-vdW-DF2": {"apart": {"CHCCHCHC*": "C to 3 Cu (×3)", "CHCCH*": "C to 2 Cu (×3)", "CHC*": "C to 3 Cu (×2)"}, "along_the_path": {"before": {"eV_against_the_top_on_the_structures_mesh": -1.34, "parting_C2–C4_Å": 1.43, "bonded": "C to 3 Cu; C to 1 Cu; C to 2 Cu"}, "top": {"eV_against_the_top_on_the_structures_mesh": 0.0, "parting_C2–C4_Å": 2.14, "bonded": "C to 3 Cu; C to 1 Cu; C to 2 Cu (×3)"}, "after": {"eV_against_the_top_on_the_structures_mesh": -0.43, "parting_C2–C4_Å": 3.78, "bonded": "C to 3 Cu; C to 1 Cu; C to 2 Cu (×3)"}}, "at_the_top": {"bonds_to_the_slab_Å": {"C1–Cu(s)": [1.91, 2.01, 2.18], "C2–Cu(s)": [2.11], "C4–Cu(s)": [2.14, 2.19], "C6–Cu(s)": [2.22, 2.31], "C7–Cu(s)": [2.03, 2.08]}, "own_bonds_Å": {"C1–C2": 1.29, "C2–H3": 1.08, "C4–H5": 1.09, "C4–C6": 1.34, "C6–C7": 1.33, "C7–H8": 1.09}, "bader_charge_e": -1.09, "bader_charges_e": {"C1": -0.39, "C2": -0.24, "H3": 0.12, "C4": -0.17, "H5": 0.09, "C6": -0.36, "C7": -0.22, "H8": 0.09}, "work_function_eV": {"clean": 5.02, "with_it": 4.35}, "d_band_centre_of_the_bonded_atoms_when_clean_eV": -2.44, "largest_move_of_a_slab_atom_Å": 0.2, "wavenumbers_cm-1": "337i 95 160 199 241 252 303 325 373 396 452 462 611 629 737 874 919 952 1059 1557 1683 3053 3079 3175", "structure_Å": "C1 0.00 0.00 1.39; C2 -0.37 -1.02 2.09; H3 -0.99 -1.32 2.93; C4 0.57 -2.93 1.84; H5 -0.02 -3.57 2.49; C6 1.90 -2.87 1.81; C7 3.21 -2.67 1.64; H8 3.85 -2.23 2.42; Cu(s) -0.17 -1.77 0.13; Cu(s) -1.40 0.61 0.08; Cu(s) 1.23 0.61 0.06; Cu(s) 1.10 -3.93 0.03; Cu(s) 2.54 -1.59 0.00; Cu(s) 3.77 -3.87 0.11"}}, "run_times": ["a search for a fragment's poses with the learned potential PET-MAD (72 atoms): 526 s on 16 vCPUs (Intel Xeon).", "a search for a step's saddles with the learned potential PET-MAD (72 atoms): 1,338 s on 16 vCPUs (Intel Xeon).", "rev-vdW-DF2 search for a saddle and its ends in our DFT code, with the learned potential PET-MAD choosing the steps, 2 runs (72 atoms): 732 to 2,811 s each on 16 vCPUs (Intel Xeon).", "rev-vdW-DF2 relaxation of a slab in our DFT code (64 atoms): 33 s on 16 vCPUs (AMD EPYC).", "rev-vdW-DF2 single point on a slab in our DFT code, with a search for lower electronic states, 3 runs (64 to 72 atoms): 61 to 339 s each on 16 vCPUs (AMD EPYC, Intel Xeon).", "r²SCAN+rVV10 single point on a slab in our DFT code, with a search for lower electronic states, 2 runs (64 to 72 atoms): 156 to 314 s each on 16 vCPUs (AMD EPYC, Intel Xeon).", "optB88-vdW single point on a slab in our DFT code, with a search for lower electronic states, 2 runs (64 to 72 atoms): 51 to 102 s each on 16 vCPUs (AMD EPYC).", "RPBE single point on a slab in our DFT code, with a search for lower electronic states, 2 runs (64 to 72 atoms): 42 to 89 s each on 16 vCPUs (AMD EPYC, Intel Xeon).", "searches for saddles and their ends with a learned potential, and not DFT (72 atoms): 18 s on one shared H100.", "rev-vdW-DF2 force constants of an adsorbate by finite differences in our DFT code, 2 runs (72 atoms): 300 to 939 s each on 16 vCPUs (AMD EPYC, Intel Xeon)."]}